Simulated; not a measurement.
{"formula": "Mg13Ga2", "space_group": "P-1", "property": "Bader charges", "method": {"name": "r²SCAN, with Bader's analysis of the density", "program": "our DFT code", "known_error": "In our tests on over 100 crystals, our DFT code's and VASP's mean charges of an element differed by 0.01 e in the median, and by about 0.3 e at most, in perchlorates, where our DFT code's match a calculation with all the electrons."}, "notes": ["Sites are numbered by element in the order of the structure's list, and are given only where an element's atoms differ by 0.05 e or more.", "A Bader charge is not an oxidation state: in a salt it's usually smaller, and in an alloy it also counts how the atoms share the space.", "Our own script averages the atoms' charges, and gives any maximum of the density on a bond between two like atoms of a non-metal or metalloid to those atoms.", "Electrons between the atoms, as in an electride, count as an atom's unless the density has a maximum there."], "caution": "The crystal's structure or ground state is in some doubt; see the notes after the results.", "values": {"mean_charges_e": {"Mg": 0.52, "Ga": -3.4}, "charges_of_unlike_sites_e": {"Mg1": 0.98, "Mg2": 1.0, "Mg3": 1.02, "Mg4": -0.1, "Mg5": 0.07, "Mg6": 0.94, "Mg7": -0.01}, "mean_basin_volumes_Å3": {"Mg": 17.7, "Ga": 49.5}}, "structure": {"cell": {"a": 5.984, "b": 7.318, "c": 8.276, "alpha": 66.84, "beta": 86.04, "gamma": 81.1}, "sites": [["Mg", "1a", 0, 0, 0], ["Mg", "2i", 0.0518, 0.5006, 0.689], ["Mg", "2i", 0.2258, 0.9868, 0.6106], ["Mg", "2i", 0.2552, 0.1751, 0.201], ["Mg", "2i", 0.2587, 0.6128, 0.9634], ["Mg", "2i", 0.4464, 0.3876, 0.3951], ["Mg", "2i", 0.4517, 0.1916, 0.8459], ["Ga", "2i", 0.1787, 0.7757, 0.3678]], "relaxed_in": "r²SCAN", "starting_structure": "a calculated one from the Alexandria database"}, "ground_state": {"method": "r²SCAN", "program": "our DFT code", "energy_above_hull_meV_per_atom": 60, "magnetic_order": "none"}, "notes_on_the_results": {"notes": ["The remaining notes are on the crystal's structure and ground state.", "Started from a learned potential's guess instead, DFT relaxes the crystal into another form, with space group P-1 and 21.50 Å³ per atom, which is 12 meV per atom lower, and which the energy above the hull doesn't count."]}, "run_times": {"this_property": ["Our DFT code, r²SCAN single point with Bader charges (15 atoms, 280 k-points): 30 s on 16 vCPUs (AMD EPYC)."]}}